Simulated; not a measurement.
{"formula": "C17H12Mn2O5", "space_group": "Pmn2_1", "property": "spin–orbit splittings at the band edges", "method": {"name": "r²SCAN with spin–orbit coupling", "program": "dft", "known_error": "In our tests on 11 semiconductors with no atom heavier than tellurium, r²SCAN's split-off energies were typically 5% under the measured ones (in Carrier and Wei, arXiv:cond-mat/0403409), while its gaps are usually too narrow, and its spin splittings have had only one test against measurement (Sakano et al., arXiv:1205.3005)."}, "notes": ["The bands, and so the gap, were made self-consistent with spin–orbit coupling, with no atom moved.", "Coordinates of k are in the reciprocal axes of the conventional cell.", "The remaining notes are on the crystal's structure and ground state.", "In a crystal of molecules, the gap in r²SCAN+rVV10 was typically 35 to 45% narrower than by G₀W₀ in our tests."], "values": {"r²SCAN_gap_without_the_coupling_eV": 2.42, "r²SCAN_gap_with_the_coupling_eV": 2.41, "valence_top_at": "near k = (0, 0.17, 0)", "conduction_bottom_at": "Γ", "valence_spin_splitting_meV": 0, "conduction_spin_splitting_meV": 0, "conduction_spin_splitting_coefficient_α_eV_Å": "under 0.05"}, "structure": {"cell": {"a": 12.666, "b": 6.871, "c": 8.159}, "sites": [["Mn", "2a", 0, 0.0064, -0.0041], ["Mn", "2a", 0, 0.8323, 0.3243], ["H", "4b", 0.097, 0.5215, 0.5165], ["H", "4b", 0.1, 0.8227, 0.7232], ["H", "4b", 0.1932, 0.7684, 0.9834], ["H", "4b", 0.2307, 0.4793, 0.6861], ["H", "4b", 0.2594, 0.5887, 0.3938], ["H", "4b", 0.2595, 0.7685, 0.2395], ["C", "2a", 0, 0.1855, 0.8409], ["C", "4b", 0.056, 0.7844, 0.8321], ["C", "4b", 0.0554, 0.5571, 0.4047], ["C", "4b", 0.0573, 0.6605, 0.1204], ["C", "4b", 0.0932, 0.9786, 0.4253], ["C", "4b", 0.1069, 0.1269, 0.0957], ["C", "4b", 0.1084, 0.7503, 0.9802], ["C", "4b", 0.114, 0.6065, 0.2622], ["C", "4b", 0.2319, 0.6226, 0.2706], ["O", "2a", 0, 0.3135, 0.7488], ["O", "4b", 0.1514, 0.0762, 0.4989], ["O", "4b", 0.181, 0.2024, 0.1482]], "relaxed_in": "r²SCAN+rVV10", "starting_structure": "a measured one from the Crystallography Open Database"}, "ground_state": {"method": "r²SCAN+rVV10", "program": "dft", "energy_above_hull_meV_per_atom": 300, "magnetic_order": "none"}, "notes_on_the_results": {"notes": ["Without the coupling, neither edge is a threefold level that lies clear of the other bands, so no split-off energy is given.", "Spins at the valence edge: the band's two branches lie within 1 meV of each other. The edge lies 0.152 Å⁻¹ from Γ, where time reversal makes them meet, and 4.9 meV higher than the band there. That is more than the splitting, so the edge has been moved by something else, and no linear coefficient describes it.", "Spins at the conduction edge: the band's two branches lie within 1 meV of each other. Near Γ they have no splitting that is linear in k, or one with a coefficient under 0.05 eV Å.", "The remaining notes are on the crystal's structure and ground state.", "Its volume ends 7% smaller than in the measured structure from which it began. The calculation leaves out thermal and zero-point expansion."]}, "run_times": {"this_property": ["r²SCAN single point, 2 runs (72 atoms): 10 s (18 k-points) and 17 s (72 k-points) on 16 vCPUs.", "r²SCAN single point with band energies, 3 runs (72 atoms, 18 k-points): from 14 s (bands at 8 k-points) to 71 s (bands at 61 k-points) on 16 vCPUs (Intel Xeon), summing to 1.8 min.", "r²SCAN+SOC single point with band energies (72 atoms, 18 k-points, with a search for the band edges over many further k-points): 5.2 min on 16 vCPUs (Intel Xeon).", "Together these used 2.0 vCPU-hours."]}}